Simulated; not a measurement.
{"formula": "CsLaSnBr6", "space_group": "P312", "property": "electric field gradients and quadrupole couplings", "method": {"name": "r²SCAN+rVV10", "program": "dft", "known_error": "In our tests on 74 crystals, 83 quadrupole couplings of various elements lay typically 10% from the measured ones, and within 25% four times in five, though small ones can be far off."}, "notes": ["The gradients are for atoms at rest. Vzz is the tensor's principal value of largest size. A coupling is the size of eQVzz/h, for the isotope's tabulated quadrupole moment Q (Stone, IAEA, INDC(NDS)-0833, 2021).", "Spin–orbit coupling is left out, which can move the gradients at and beside Sn. In our tests it moved some heavy elements' by next to nothing, and Bi's in Bi₂Se₃ by over half.", "The remaining notes are on the crystal's structure and ground state.", "The gap of a halide in r²SCAN+rVV10 is typically 25 to 35% too narrow, by our tests.", "With spin–orbit coupling a gap in r²SCAN+rVV10 is usually too narrow, so it needn't be nearer the real one than the gap without."], "caution": "Some of these results are doubtful; see the notes after them.", "values": {"sites": {"Cs": {"Vzz_1e21_V_per_m2": 1.2, "asymmetry": 0.0, "isotope": "133Cs", "quadrupole_coupling_size_MHz": 0.099, "highest_NQR_line_MHz": 0.021}, "La": {"Vzz_1e21_V_per_m2": -0.73, "asymmetry": 0.0, "isotope": "139La", "quadrupole_coupling_size_MHz": 3.62, "highest_NQR_line_MHz": 0.775}, "Sn": {"Vzz_1e21_V_per_m2": -0.65, "asymmetry": 0.0}, "Br": {"Vzz_1e21_V_per_m2": 9.22, "asymmetry": 0.81, "Vzz_axis": "towards a neighbouring Sn", "isotope": "79Br", "quadrupole_coupling_size_MHz": 68.8, "highest_NQR_line_MHz": 38.0}}}, "structure": {"cell": {"a": 7.765, "c": 7.274}, "sites": [["Cs", "1a", 0, 0, 0], ["La", "1d", "1/3", "2/3", 0.5], ["Sn", "1f", "2/3", "1/3", 0.5], ["Br", "6l", 0.0022, 0.3876, 0.2641]], "relaxed_in": "r²SCAN+rVV10", "starting_structure": "a calculated one from the Alexandria database"}, "ground_state": {"method": "r²SCAN+rVV10", "program": "dft", "energy_above_hull_meV_per_atom": 80, "magnetic_order": "none"}, "notes_on_the_results": {"notes": ["By Löwdin's projections, Br's p orbital along the axis of Vzz holds 1.73 electrons, and the two across it 1.83 each on average. These counts move charge from anions to cations, so they compare only between sites with like neighbours, and to about 0.03 electron. In our tests an imbalance of under 0.2 electron followed the gradient poorly.", "Where the asymmetry is near 1, Vzz's sign and axis say little."]}, "run_times": {"this_property": ["r²SCAN+rVV10 single point with electric field gradients (9 atoms, 5×5×5 k-mesh): 13 s on 4 vCPUs (AMD EPYC).", "r²SCAN+rVV10 single point (9 atoms, 5×5×5 k-mesh): 14 s on 4 vCPUs (AMD EPYC).", "Together these used 1.8 vCPU-minutes."]}}